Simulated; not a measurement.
{"formula": "KNaPbS2", "space_group": "C2/m", "property": "effective masses", "method": {"name": "r²SCAN+rVV10 without spin–orbit coupling or phonons, as the bare bands' conductivity masses, averaged over each edge's carriers at 300 K", "program": "The DFT code and BoltzTraP2 26.3.1", "known_error": "Without spin–orbit coupling, masses in compounds of Tl, Pb, Bi, Po or At can be far off, and in our tests on two lead chalcogenides were about four times the measured ones or more."}, "notes": ["The layers lie in the bc plane.", "A carrier's mass is the harmonic mean over directions.", "The distance to the next band is the least at one k-point, among the states within 0.1 eV of the edge.", "Spin–orbit coupling on its heavy atoms can change the masses markedly.", "Coordinates of k are in the reciprocal axes of the conventional cell.", "The remaining notes are on the crystal's structure and ground state.", "Without spin–orbit coupling, the gap in r²SCAN+rVV10 of a compound of Pb, Bi or Po can be far wider than the real one, as it is in PbTe and Bi₂Te₃.", "With spin–orbit coupling a gap in r²SCAN+rVV10 is usually too narrow, so it needn't be nearer the real one than the gap without."], "values": {"electron_mass_mₑ": 0.5, "electron_masses_by_direction_mₑ": {"along b": 0.31, "at 8° from c": 0.51, "at 8° from the normal to the bc plane": 1.3}, "electron_mass_within_layers_mₑ": 0.39, "electron_density_of_states_mass_mₑ": 0.56, "effective_density_of_conduction_states_at_300_K_per_cm3": 1.1e+19, "conduction_bottom_at": "zone-boundary point k = (1, 0, 0)", "distance_to_the_next_conduction_band_eV": 1.04, "hole_mass_mₑ": 2.6, "hole_masses_by_direction_mₑ": {"at 14° from a": 1.7, "along b": 2.3, "at 14° from the normal to the ab plane": 8.1}, "hole_mass_within_layers_mₑ": 3.4, "hole_density_of_states_mass_mₑ": 4.1, "effective_density_of_valence_states_at_300_K_per_cm3": 2.1e+20, "valence_top_at": "Γ", "distance_to_the_next_valence_band_eV": 0.12}, "structure": {"cell": {"a": 15.203, "b": 4.464, "c": 8.833, "beta": 89.27}, "sites": [["K", "4i", 0.1887, 0, 0.1839], ["Na", "4i", 0.1919, 0, 0.5673], ["Pb", "4i", 0.4524, 0, 0.2647], ["S", "4i", 0.1415, 0, 0.8499], ["S", "4i", 0.3728, 0, 0.5425]], "relaxed_in": "r²SCAN+rVV10", "starting_structure": "a calculated one from the Alexandria database"}, "ground_state": {"method": "r²SCAN+rVV10", "program": "dft", "energy_above_hull_meV_per_atom": 110, "magnetic_order": "none"}, "run_times": {"this_property": ["r²SCAN+rVV10 single point with band energies, 6 runs (10 atoms, 30 k-points): from 8 s (bands at 128 k-points) to 18 s (bands at 278 k-points) on 16 vCPUs (Intel Xeon), summing to 69 s.", "BoltzTraP2, band interpolation and Boltzmann transport (10 atoms, 3 bands, 688 irreducible k-points): 26 s on 4 vCPUs (AMD EPYC).", "Together these used 20 vCPU-minutes."]}}